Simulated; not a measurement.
{"formula": "Li4Ni3SnO8", "space_group": "C2/m", "property": "band gap", "method": {"name": "HSE06, without phonons or spin–orbit coupling, but for the values that name the coupling", "program": "dft", "known_error": "In our tests on 44 magnetic insulators of 3d metals, HSE06 missed the measured gap, mostly an edge of absorption, by 0.7 eV on average, and was usually too wide."}, "notes": ["Whether the gap is direct is left open, since the calculated cell is nearly 4 copies of a smaller one, whose bands it folds together.", "HSE06 can hold up moments and open a false gap in a compound that is really a metal, as many with one d electron or a mixed valence are.", "That is with the moments along c, and is only an estimate, since a magnet's band edges may be other states in the two methods.", "The remaining notes are on the crystal's structure and ground state.", "r²SCAN+U can choose the wrong magnetic order, or give one to a crystal that really has none."], "values": {"band_gap_eV": 1.73, "gap_type": null, "least_direct_gap_eV": null, "band_gap_with_spin_orbit_eV": 1.73, "sizes_of_the_largest_moments_within_atomic_spheres_μB": {"Ni": 1.7, "O": 0.16}}, "structure": {"cell": {"a": 10.187, "b": 5.93, "c": 5.933, "beta": 125.79}, "sites": [["Li", "2a", 0, 0, 0], ["Li", "2b", 0, 0.5, 0], ["Li", "4e", 0.25, 0.25, 0], ["Ni", "2c", 0, 0, 0.5], ["Ni", "4f", 0.25, 0.25, 0.5], ["Sn", "2d", 0, 0.5, 0.5], ["O", "4i", 0.2483, 0, 0.7037], ["O", "4i", 0.2543, 0, 0.2407], ["O", "8j", 0.0171, 0.2513, 0.2744]], "relaxed_in": "r²SCAN+U (U = 2.4 eV on Ni)", "starting_structure": "a calculated one from the Alexandria database"}, "ground_state": {"method": "r²SCAN+U", "program": "dft", "energy_above_hull_meV_per_atom": 23, "band_gap_eV": 0.36, "band_gap_with_spin_orbit_eV": 0.36, "magnetic_order": "ferromagnetic"}, "notes_on_the_results": {"notes": ["Spin–orbit coupling doesn't change the gap in r²SCAN+U on this structure, and so is taken not to change HSE06's."]}, "run_times": {"this_property": ["HSE06 single point with band energies (16 atoms, 48 k-points, bands at 4 k-points, spin-polarised): 65 s on 16 vCPUs (Intel Xeon)."]}}